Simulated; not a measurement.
{"material": "amorphous Al₀.₅Ti₀.₅O₁.₅N₀.₁₇ on GaN", "family": "amorphous insulators on GaN and silicon carbide", "design": {"channel": "GaN", "host": "Al", "guest": "Ti", "share": 0.5, "nitrogen": 0.1}, "what": "one periodic stack of amorphous Al₀.₅Ti₀.₅O₁.₅N₀.₁₇ and GaN(0001), with two interfaces", "formula": "Al22Ga120Ti22H18N128O74", "method": "Quenched from the melt with the learned potential PET-MAD, and partly relaxed in r²SCAN with the channel's inner planes held. The barriers use this stack's line-up, HSE06 edges for the channel, and dielectric-dependent PBE0 edges for the vibrating glass. The channel is two mirrored halves, whose backs are capped with hydrogen and face each other across a gap.", "check_against_measurements": {"summary": "Barriers for holes were compared with 18 photoemission values from three groups, mostly of simple oxides on GaN. A change of insulator within one group's values was 0.63 eV off, against 1.03 eV for predicting no change, but among the metal oxides alone it was hardly better than predicting no change. Barriers for electrons failed the same check (1.6 eV off, no better than no change), and oxynitrides, the interface's own dipole and the other properties are unchecked.", "properties": {"barrier for holes": {"bar": "missed, with an error in a change of 0.63 eV, where 0.5 was allowed and predicting no change gives 1.03", "least_change_taken_as_resolved": "0.65 eV"}}, "failed": {"barrier for electrons": "an error in a change of 1.63 eV, against a bar of 0.50 and 1.60 for predicting no change"}}, "known_limit": "Against 12 measured cases on GaN and SiC, ten of this method's conduction edges were within about 0.8 eV, as often high as low. MgO's was about 3 eV too low, and that of an oxide of Al and Ti 1.5 eV too high. So a change in the barrier for electrons between insulators was no better than predicting none.", "caveats": ["By our own rule, a cell is partly crystallised if its cations' strongest Bragg peak is over half a perfect crystal's. Glassy ones have 0.15 to 0.4 of it, and some lie between.", "The hybrid's gaps of these glasses can miss those of real films by about 2 eV either way. Silica's is 9.9 eV against a measured 8.9 (Afanas'ev and Stesmans, 2000), and MgO's barriers on GaN are 2.3 eV for holes and 0.1 for electrons, against a measured 1.2 and 2.8 (Supardan and colleagues, 2019)."], "why_null": "On GaN, this method put the conduction edge about 3 eV too low for MgO, and 1.5 eV too high for an oxide of Al and Ti, so it gives no barrier for electrons for insulators like those.", "against_photoemission": "This very pair wasn't compared. In the check's Al₀.₆₄Ti₀.₃₆O₁.₆₈ on GaN, the insulator's conduction edge over the channel's valence edge is 1.55 eV above one group's measured value, and the barrier for holes is 0.66 eV above one group's measured value. Nitrogen moves the valence edge, and this design may miss by another amount.", "quench_ps": 14.4, "partly_crystallised": false, "strongest_bragg_peak_of_the_cations": 0.309, "barriers_ev": {"electrons": null, "holes": 0.788}, "r2scan_gap_at_one_k_point_ev": 1.925, "largest_force_left_ev_angstrom": 0.063, "structure_from_learned_potential": {"lattice_angstrom": [[9.567, 5.524, 0.0], [-9.567, 5.524, 0.0], [0.0, 0.0, 46.14]], "sites_fractional": [["Ga", 0.0007, 0.4985, 0.6083], ["Ga", 0.1651, 0.8314, 0.6066], ["Ga", 0.0051, 0.9997, 0.6092], ["Ga", 0.1698, 0.335, 0.6068], ["Ga", 0.333, 0.6642, 0.605], ["Ga", 0.3379, 0.1638, 0.6059], ["Ga", 0.5017, 0.4933, 0.6096], ["Ga", 0.6731, 0.8341, 0.6076], ["Ga", 0.4992, 0.9936, 0.6082], ["Ga", 0.6732, 0.3301, 0.6084], ["Ga", 0.8285, 0.6647, 0.6093], ["Ga", 0.8366, 0.1615, 0.6101], ["N", 0.1632, 0.6643, 0.593], ["N", 0.3346, 0.9958, 0.5932], ["N", 0.1696, 0.167, 0.5944], ["N", 0.3378, 0.499, 0.5936], ["N", 0.5038, 0.8306, 0.5939], ["N", 0.5059, 0.3284, 0.5937], ["N", 0.6636, 0.6629, 0.5939], ["N", 0.8408, 0.0021, 0.5941], ["N", 0.6689, 0.1608, 0.5957], ["N", 0.8363, 0.5013, 0.5946], ["N", 0.9971, 0.8307, 0.595], ["N", 0.9996, 0.3304, 0.5947], ["Ga", 0.1654, 0.666, 0.5512], ["Ga", 0.3338, 0.9994, 0.5513], ["Ga", 0.1665, 0.1663, 0.5518], ["Ga", 0.3348, 0.4997, 0.5515], ["Ga", 0.5012, 0.8333, 0.5516], ["Ga", 0.5013, 0.3334, 0.5518], ["Ga", 0.666, 0.6659, 0.5521], ["Ga", 0.8346, 0.0009, 0.552], ["Ga", 0.6672, 0.166, 0.5525], ["Ga", 0.8339, 0.5007, 0.5522], ["Ga", 0.9988, 0.8327, 0.5522], ["Ga", 0.9994, 0.3327, 0.5521], ["N", 0.0, 0.5, 0.5379], ["N", 0.1667, 0.8333, 0.5379], ["N", 0.0, 0.0, 0.5379], ["N", 0.1667, 0.3333, 0.5379], ["N", 0.3333, 0.6667, 0.5379], ["N", 0.3333, 0.1667, 0.5379], ["N", 0.5, 0.5, 0.5379], ["N", 0.6667, 0.8333, 0.5379], ["N", 0.5, 0.0, 0.5379], ["N", 0.6667, 0.3333, 0.5379], ["N", 0.8333, 0.6667, 0.5379], ["N", 0.8333, 0.1667, 0.5379], ["Ga", 0.0, 0.5, 0.4955], ["Ga", 0.1667, 0.8333, 0.4955], ["Ga", 0.0, 0.0, 0.4955], ["Ga", 0.1667, 0.3333, 0.4955], ["Ga", 0.3333, 0.6667, 0.4955], ["Ga", 0.3333, 0.1667, 0.4955], ["Ga", 0.5, 0.5, 0.4955], ["Ga", 0.6667, 0.8333, 0.4955], ["Ga", 0.5, 0.0, 0.4955], ["Ga", 0.6667, 0.3333, 0.4955], ["Ga", 0.8333, 0.6667, 0.4955], ["Ga", 0.8333, 0.1667, 0.4955], ["N", 0.1667, 0.6667, 0.4816], ["N", 0.3333, 1.0, 0.4816], ["N", 0.1667, 0.1667, 0.4816], ["N", 0.3333, 0.5, 0.4816], ["N", 0.5, 0.8333, 0.4816], ["N", 0.5, 0.3333, 0.4816], ["N", 0.6667, 0.6667, 0.4816], ["N", 0.8333, 1.0, 0.4816], ["N", 0.6667, 0.1667, 0.4816], ["N", 0.8333, 0.5, 0.4816], ["N", 0.0, 0.8333, 0.4816], ["N", 1.0, 0.3333, 0.4816], ["Ga", 0.1667, 0.6667, 0.4392], ["Ga", 0.3333, 1.0, 0.4392], ["Ga", 0.1667, 0.1667, 0.4392], ["Ga", 0.3333, 0.5, 0.4392], ["Ga", 0.5, 0.8333, 0.4392], ["Ga", 0.5, 0.3333, 0.4392], ["Ga", 0.6667, 0.6667, 0.4392], ["Ga", 0.8333, 1.0, 0.4392], ["Ga", 0.6667, 0.1667, 0.4392], ["Ga", 0.8333, 0.5, 0.4392], ["Ga", 0.0, 0.8333, 0.4392], ["Ga", 1.0, 0.3333, 0.4392], ["N", 0.0, 0.5, 0.4254], ["N", 0.1667, 0.8333, 0.4254], ["N", 0.0, 0.0, 0.4254], ["N", 0.1667, 0.3333, 0.4254], ["N", 0.3333, 0.6667, 0.4254], ["N", 0.3333, 0.1667, 0.4254], ["N", 0.5, 0.5, 0.4254], ["N", 0.6667, 0.8333, 0.4254], ["N", 0.5, 0.0, 0.4254], ["N", 0.6667, 0.3333, 0.4254], ["N", 0.8333, 0.6667, 0.4254], ["N", 0.8333, 0.1667, 0.4254], ["Ga", 0.0, 0.5, 0.3829], ["Ga", 0.1667, 0.8333, 0.3829], ["Ga", 0.0, 0.0, 0.3829], ["Ga", 0.1667, 0.3333, 0.3829], ["Ga", 0.3333, 0.6667, 0.3829], ["Ga", 0.3333, 0.1667, 0.3829], ["Ga", 0.5, 0.5, 0.3829], ["Ga", 0.6667, 0.8333, 0.3829], ["Ga", 0.5, 0.0, 0.3829], ["Ga", 0.6667, 0.3333, 0.3829], ["Ga", 0.8333, 0.6667, 0.3829], ["Ga", 0.8333, 0.1667, 0.3829], ["N", 0.1667, 0.6667, 0.3691], ["N", 0.3333, 1.0, 0.3691], ["N", 0.1667, 0.1667, 0.3691], ["N", 0.3333, 0.5, 0.3691], ["N", 0.5, 0.8333, 0.3691], ["N", 0.5, 0.3333, 0.3691], ["N", 0.6667, 0.6667, 0.3691], ["N", 0.8333, 1.0, 0.3691], ["N", 0.6667, 0.1667, 0.3691], ["N", 0.8333, 0.5, 0.3691], ["N", 0.0, 0.8333, 0.3691], ["N", 1.0, 0.3333, 0.3691], ["H", 0.3333, 1.0, 0.347], ["H", 0.1667, 0.1667, 0.347], ["H", 0.3333, 0.5, 0.347], ["H", 0.5, 0.8333, 0.347], ["H", 0.6667, 0.6667, 0.347], ["H", 0.6667, 0.1667, 0.347], ["H", 0.8333, 0.5, 0.347], ["H", 0.0, 0.8333, 0.347], ["H", 1.0, 0.3333, 0.347], ["Ga", 0.9999, 0.5044, 0.0016], ["Ga", 0.1727, 0.8374, 0.0011], ["Ga", 0.9985, 0.0024, 0.999], ["Ga", 0.1632, 0.3349, 0.0003], ["Ga", 0.3321, 0.6688, 0.9983], ["Ga", 0.3308, 0.1681, 0.0006], ["Ga", 0.4988, 0.5031, 0.001], ["Ga", 0.6655, 0.8355, 0.0008], ["Ga", 0.5005, 0.0049, 0.9997], ["Ga", 0.6652, 0.3397, 0.0006], ["Ga", 0.8371, 0.6738, 0.0006], ["Ga", 0.832, 0.1684, 0.0012], ["N", 0.1689, 0.6683, 0.0149], ["N", 0.3349, 0.003, 0.015], ["N", 0.1624, 0.1689, 0.0135], ["N", 0.3305, 0.5014, 0.0132], ["N", 0.4979, 0.8346, 0.0136], ["N", 0.4969, 0.3364, 0.0146], ["N", 0.6677, 0.6695, 0.0145], ["N", 0.8322, 0.0012, 0.0145], ["N", 0.6671, 0.1726, 0.0137], ["N", 0.8343, 0.5049, 0.0145], ["N", 0.0051, 0.8404, 0.0137], ["N", 0.9977, 0.336, 0.0143], ["Ga", 0.1676, 0.667, 0.0565], ["Ga", 0.3338, 0.0003, 0.0565], ["Ga", 0.1659, 0.1666, 0.0559], ["Ga", 0.3329, 0.5005, 0.0559], ["Ga", 0.4994, 0.8333, 0.0559], ["Ga", 0.4995, 0.3336, 0.0564], ["Ga", 0.6671, 0.6671, 0.0565], ["Ga", 0.8335, 0.9998, 0.0564], ["Ga", 0.6665, 0.1673, 0.0561], ["Ga", 0.8335, 0.5006, 0.0565], ["Ga", 0.001, 0.8347, 0.0561], ["Ga", 0.9998, 0.3337, 0.0565], ["N", 0.0, 0.5, 0.0702], ["N", 0.1667, 0.8333, 0.0702], ["N", 0.0, 0.0, 0.0702], ["N", 0.1667, 0.3333, 0.0702], ["N", 0.3333, 0.6667, 0.0702], ["N", 0.3333, 0.1667, 0.0702], ["N", 0.5, 0.5, 0.0702], ["N", 0.6667, 0.8333, 0.0702], ["N", 0.5, 0.0, 0.0702], ["N", 0.6667, 0.3333, 0.0702], ["N", 0.8333, 0.6667, 0.0702], ["N", 0.8333, 0.1667, 0.0702], ["Ga", 0.0, 0.5, 0.1126], ["Ga", 0.1667, 0.8333, 0.1126], ["Ga", 0.0, 0.0, 0.1126], ["Ga", 0.1667, 0.3333, 0.1126], ["Ga", 0.3333, 0.6667, 0.1126], ["Ga", 0.3333, 0.1667, 0.1126], ["Ga", 0.5, 0.5, 0.1126], ["Ga", 0.6667, 0.8333, 0.1126], ["Ga", 0.5, 0.0, 0.1126], ["Ga", 0.6667, 0.3333, 0.1126], ["Ga", 0.8333, 0.6667, 0.1126], ["Ga", 0.8333, 0.1667, 0.1126], ["N", 0.1667, 0.6667, 0.1265], ["N", 0.3333, 1.0, 0.1265], ["N", 0.1667, 0.1667, 0.1265], ["N", 0.3333, 0.5, 0.1265], ["N", 0.5, 0.8333, 0.1265], ["N", 0.5, 0.3333, 0.1265], ["N", 0.6667, 0.6667, 0.1265], ["N", 0.8333, 1.0, 0.1265], ["N", 0.6667, 0.1667, 0.1265], ["N", 0.8333, 0.5, 0.1265], ["N", 0.0, 0.8333, 0.1265], ["N", 1.0, 0.3333, 0.1265], ["Ga", 0.1667, 0.6667, 0.1689], ["Ga", 0.3333, 1.0, 0.1689], ["Ga", 0.1667, 0.1667, 0.1689], ["Ga", 0.3333, 0.5, 0.1689], ["Ga", 0.5, 0.8333, 0.1689], ["Ga", 0.5, 0.3333, 0.1689], ["Ga", 0.6667, 0.6667, 0.1689], ["Ga", 0.8333, 1.0, 0.1689], ["Ga", 0.6667, 0.1667, 0.1689], ["Ga", 0.8333, 0.5, 0.1689], ["Ga", 0.0, 0.8333, 0.1689], ["Ga", 1.0, 0.3333, 0.1689], ["N", 0.0, 0.5, 0.1827], ["N", 0.1667, 0.8333, 0.1827], ["N", 0.0, 0.0, 0.1827], ["N", 0.1667, 0.3333, 0.1827], ["N", 0.3333, 0.6667, 0.1827], ["N", 0.3333, 0.1667, 0.1827], ["N", 0.5, 0.5, 0.1827], ["N", 0.6667, 0.8333, 0.1827], ["N", 0.5, 0.0, 0.1827], ["N", 0.6667, 0.3333, 0.1827], ["N", 0.8333, 0.6667, 0.1827], ["N", 0.8333, 0.1667, 0.1827], ["Ga", 0.0, 0.5, 0.2252], ["Ga", 0.1667, 0.8333, 0.2252], ["Ga", 0.0, 0.0, 0.2252], ["Ga", 0.1667, 0.3333, 0.2252], ["Ga", 0.3333, 0.6667, 0.2252], ["Ga", 0.3333, 0.1667, 0.2252], ["Ga", 0.5, 0.5, 0.2252], ["Ga", 0.6667, 0.8333, 0.2252], ["Ga", 0.5, 0.0, 0.2252], ["Ga", 0.6667, 0.3333, 0.2252], ["Ga", 0.8333, 0.6667, 0.2252], ["Ga", 0.8333, 0.1667, 0.2252], ["N", 0.1667, 0.6667, 0.239], ["N", 0.3333, 1.0, 0.239], ["N", 0.1667, 0.1667, 0.239], ["N", 0.3333, 0.5, 0.239], ["N", 0.5, 0.8333, 0.239], ["N", 0.5, 0.3333, 0.239], ["N", 0.6667, 0.6667, 0.239], ["N", 0.8333, 1.0, 0.239], ["N", 0.6667, 0.1667, 0.239], ["N", 0.8333, 0.5, 0.239], ["N", 0.0, 0.8333, 0.239], ["N", 1.0, 0.3333, 0.239], ["H", 0.3333, 1.0, 0.2611], ["H", 0.1667, 0.1667, 0.2611], ["H", 0.3333, 0.5, 0.2611], ["H", 0.5, 0.8333, 0.2611], ["H", 0.6667, 0.6667, 0.2611], ["H", 0.6667, 0.1667, 0.2611], ["H", 0.8333, 0.5, 0.2611], ["H", 0.0, 0.8333, 0.2611], ["H", 1.0, 0.3333, 0.2611], ["O", 0.7074, 0.1956, 0.9175], ["O", 0.9608, 0.0946, 0.7011], ["Al", 0.0131, 0.6825, 0.9473], ["O", 0.1017, 0.953, 0.7158], ["Ti", 0.7005, 0.3914, 0.7818], ["N", 0.8552, 0.6916, 0.9592], ["O", 0.491, 0.5129, 0.8526], ["Al", 0.4036, 0.0981, 0.9408], ["O", 0.1802, 0.8112, 0.9612], ["O", 0.5276, 0.7037, 0.6829], ["Ti", 0.7926, 0.4233, 0.8438], ["O", 0.8429, 0.4624, 0.7517], ["O", 0.6822, 0.6967, 0.9196], ["Ti", 0.1621, 0.0475, 0.8339], ["Ti", 0.81, 0.7018, 0.8889], ["Al", 0.3378, 0.3588, 0.6663], ["O", 0.3594, 0.951, 0.7505], ["O", 0.9956, 0.0092, 0.8518], ["O", 0.1281, 0.7372, 0.7473], ["Al", 0.8591, 0.1987, 0.825], ["O", 0.0221, 0.0073, 0.6507], ["Al", 0.3855, 0.0594, 0.8847], ["O", 0.9727, 0.4589, 0.8617], ["O", 0.336, 0.4726, 0.7967], ["O", 0.4826, 0.0012, 0.8671], ["O", 0.0953, 0.7484, 0.8542], ["O", 0.0064, 0.6722, 0.9096], ["Ti", 0.9794, 0.1672, 0.7672], ["O", 0.0314, 0.3677, 0.6936], ["O", 0.8154, 0.5987, 0.856], ["O", 0.8364, 0.1553, 0.9608], ["O", 0.3174, 0.1545, 0.9622], ["O", 0.095, 0.4655, 0.9084], ["O", 0.0, 0.4666, 0.649], ["Al", 0.7745, 0.2878, 0.7365], ["O", 0.1611, 0.9216, 0.8065], ["O", 0.1722, 0.8471, 0.6471], ["O", 0.802, 0.3178, 0.8131], ["O", 0.6044, 0.4829, 0.7644], ["O", 0.126, 0.335, 0.9597], ["Ti", 0.1694, 0.5049, 0.669], ["O", 0.1409, 0.275, 0.7452], ["Al", 0.8645, 0.0005, 0.668], ["Al", 0.8531, 0.3104, 0.669], ["O", 0.5542, 0.6403, 0.736], ["O", 0.2685, 0.6767, 0.6955], ["O", 0.518, 0.542, 0.9607], ["Al", 0.9935, 0.1709, 0.9434], ["N", 0.6144, 0.6993, 0.8031], ["Ti", 0.0893, 0.7422, 0.8153], ["N", 0.4966, 0.0086, 0.9588], ["Al", 0.8231, 0.8614, 0.9381], ["O", 0.4735, 0.206, 0.9096], ["Al", 0.9506, 0.6449, 0.7571], ["Al", 0.6801, 0.5874, 0.7321], ["O", 0.6571, 0.4447, 0.8182], ["Al", 0.35, 0.8398, 0.9415], ["Ti", 0.3735, 0.567, 0.8672], ["Ti", 0.5918, 0.8552, 0.8162], ["O", 0.2049, 0.6806, 0.8022], ["O", 0.5022, 0.8471, 0.9166], ["Al", 0.6873, 0.7099, 0.6707], ["O", 0.3584, 0.6507, 0.7535], ["Al", 0.1505, 0.4974, 0.9443], ["O", 0.8566, 0.2049, 0.752], ["Ti", 0.9225, 0.0418, 0.8831], ["O", 0.8469, 0.1548, 0.6516], ["Al", 0.217, 0.8968, 0.7271], ["Ti", 0.4884, 0.5761, 0.7755], ["Ti", 0.3145, 0.8285, 0.6651], ["Ti", 0.6576, 0.6075, 0.8343], ["Al", 0.4467, 0.8436, 0.8793], ["N", 0.3256, 0.659, 0.9556], ["O", 0.2991, 0.455, 0.6954], ["O", 0.3169, 0.9459, 0.9161], ["Ti", 0.3086, 0.7639, 0.7705], ["O", 0.7277, 0.8579, 0.6457], ["O", 0.2986, 0.9475, 0.6928], ["O", 0.28, 0.6889, 0.8816], ["O", 0.8572, 0.7145, 0.7394], ["Ti", 0.6724, 0.0455, 0.936], ["O", 0.6693, 0.543, 0.6962], ["Al", 0.512, 0.0441, 0.7701], ["O", 0.2692, 0.0786, 0.8641], ["O", 0.7314, 0.7587, 0.8624], ["O", 0.1994, 0.3689, 0.6469], ["N", 0.9186, 0.9849, 0.7615], ["O", 0.7183, 0.4915, 0.9088], ["O", 0.4076, 0.562, 0.9052], ["O", 0.7438, 0.021, 0.8195], ["O", 0.2824, 0.658, 0.6435], ["O", 0.9032, 0.1918, 0.8623], ["O", 0.789, 0.989, 0.9156], ["O", 0.1978, 0.4112, 0.8547], ["Ti", 0.682, 0.5384, 0.9447], ["O", 0.7162, 0.3478, 0.6485], ["Al", 0.6683, 0.4679, 0.6626], ["O", 0.8016, 0.8485, 0.6946], ["Ti", 0.4096, 0.634, 0.7108], ["N", 0.4856, 0.8921, 0.7901], ["O", 0.0199, 0.5299, 0.9611], ["O", 0.0196, 0.2584, 0.8058], ["O", 0.6662, 0.8386, 0.9605], ["O", 0.4901, 0.7579, 0.8517], ["Ti", 0.0902, 0.6269, 0.8815], ["Al", 0.1986, 0.3462, 0.8177], ["Al", 0.0412, 0.3448, 0.8792], ["O", 0.2395, 0.2079, 0.6892], ["O", 0.2308, 0.2093, 0.8169], ["O", 0.4684, 0.9478, 0.6473], ["O", 0.9287, 0.8786, 0.9042], ["O", 0.9265, 0.6365, 0.7953], ["N", 0.5048, 0.4575, 0.6493], ["N", 0.6203, 0.2236, 0.7635], ["Al", 0.653, 0.3093, 0.9035], ["O", 0.7861, 0.6422, 0.6486], ["O", 0.9715, 0.01, 0.9586], ["Ti", 0.4996, 0.6766, 0.9358], ["O", 0.6575, 0.3811, 0.9623], ["Ti", 0.1906, 0.0284, 0.6711], ["Ti", 0.1133, 0.2629, 0.7075], ["Ti", 0.9237, 0.913, 0.7271], ["O", 0.6752, 0.2984, 0.8666], ["O", 0.7579, 0.2856, 0.7002], ["O", 0.0424, 0.1989, 0.9055], ["O", 0.3176, 0.1403, 0.6458]]}, "structure_after_r2scan": {"lattice_angstrom": [[9.567, 5.524, 0.0], [-9.567, 5.524, 0.0], [0.0, 0.0, 46.14]], "sites_fractional": [["Ga", 0.9998, 0.4976, 0.6084], ["Ga", 0.1645, 0.8306, 0.6065], ["Ga", 0.0041, 0.9988, 0.6092], ["Ga", 0.1691, 0.3345, 0.6068], ["Ga", 0.3322, 0.6635, 0.605], ["Ga", 0.3369, 0.163, 0.6061], ["Ga", 0.5006, 0.492, 0.6097], ["Ga", 0.6721, 0.8327, 0.6075], ["Ga", 0.4983, 0.993, 0.6081], ["Ga", 0.6721, 0.3293, 0.6085], ["Ga", 0.8277, 0.6633, 0.6094], ["Ga", 0.8357, 0.1607, 0.6101], ["N", 0.1626, 0.6636, 0.593], ["N", 0.3339, 0.9951, 0.5932], ["N", 0.1688, 0.1661, 0.5944], ["N", 0.3372, 0.4985, 0.5935], ["N", 0.5031, 0.8299, 0.5939], ["N", 0.505, 0.3272, 0.5937], ["N", 0.6632, 0.6619, 0.5939], ["N", 0.8399, 0.0011, 0.5941], ["N", 0.6684, 0.1602, 0.5957], ["N", 0.8355, 0.5003, 0.5946], ["N", 0.9964, 0.83, 0.595], ["N", 0.999, 0.3298, 0.5947], ["Ga", 0.1652, 0.666, 0.5512], ["Ga", 0.3338, 0.9995, 0.5514], ["Ga", 0.1664, 0.1663, 0.5519], ["Ga", 0.3348, 0.4998, 0.5516], ["Ga", 0.5011, 0.8332, 0.5517], ["Ga", 0.5012, 0.3332, 0.5519], ["Ga", 0.6658, 0.6656, 0.5522], ["Ga", 0.8347, 0.0009, 0.5521], ["Ga", 0.6671, 0.166, 0.5526], ["Ga", 0.8339, 0.5007, 0.5523], ["Ga", 0.9985, 0.8326, 0.5523], ["Ga", 0.9994, 0.3326, 0.5522], ["N", 0.0, 0.5, 0.5379], ["N", 0.1667, 0.8333, 0.5379], ["N", 0.0, 0.0, 0.5379], ["N", 0.1667, 0.3333, 0.5379], ["N", 0.3333, 0.6667, 0.5379], ["N", 0.3333, 0.1667, 0.5379], ["N", 0.5, 0.5, 0.5379], ["N", 0.6667, 0.8333, 0.5379], ["N", 0.5, 0.0, 0.5379], ["N", 0.6667, 0.3333, 0.5379], ["N", 0.8333, 0.6667, 0.5379], ["N", 0.8333, 0.1667, 0.5379], ["Ga", 0.0, 0.5, 0.4955], ["Ga", 0.1667, 0.8333, 0.4955], ["Ga", 0.0, 0.0, 0.4955], ["Ga", 0.1667, 0.3333, 0.4955], ["Ga", 0.3333, 0.6667, 0.4955], ["Ga", 0.3333, 0.1667, 0.4955], ["Ga", 0.5, 0.5, 0.4955], ["Ga", 0.6667, 0.8333, 0.4955], ["Ga", 0.5, 0.0, 0.4955], ["Ga", 0.6667, 0.3333, 0.4955], ["Ga", 0.8333, 0.6667, 0.4955], ["Ga", 0.8333, 0.1667, 0.4955], ["N", 0.1667, 0.6667, 0.4816], ["N", 0.3333, 1.0, 0.4816], ["N", 0.1667, 0.1667, 0.4816], ["N", 0.3333, 0.5, 0.4816], ["N", 0.5, 0.8333, 0.4816], ["N", 0.5, 0.3333, 0.4816], ["N", 0.6667, 0.6667, 0.4816], ["N", 0.8333, 1.0, 0.4816], ["N", 0.6667, 0.1667, 0.4816], ["N", 0.8333, 0.5, 0.4816], ["N", 0.0, 0.8333, 0.4816], ["N", 1.0, 0.3333, 0.4816], ["Ga", 0.1667, 0.6667, 0.4392], ["Ga", 0.3333, 1.0, 0.4392], ["Ga", 0.1667, 0.1667, 0.4392], ["Ga", 0.3333, 0.5, 0.4392], ["Ga", 0.5, 0.8333, 0.4392], ["Ga", 0.5, 0.3333, 0.4392], ["Ga", 0.6667, 0.6667, 0.4392], ["Ga", 0.8333, 1.0, 0.4392], ["Ga", 0.6667, 0.1667, 0.4392], ["Ga", 0.8333, 0.5, 0.4392], ["Ga", 0.0, 0.8333, 0.4392], ["Ga", 1.0, 0.3333, 0.4392], ["N", 0.0, 0.5, 0.4254], ["N", 0.1667, 0.8333, 0.4254], ["N", 0.0, 0.0, 0.4254], ["N", 0.1667, 0.3333, 0.4254], ["N", 0.3333, 0.6667, 0.4254], ["N", 0.3333, 0.1667, 0.4254], ["N", 0.5, 0.5, 0.4254], ["N", 0.6667, 0.8333, 0.4254], ["N", 0.5, 0.0, 0.4254], ["N", 0.6667, 0.3333, 0.4254], ["N", 0.8333, 0.6667, 0.4254], ["N", 0.8333, 0.1667, 0.4254], ["Ga", 0.0, 0.5, 0.3829], ["Ga", 0.1667, 0.8333, 0.3829], ["Ga", 0.0, 0.0, 0.3829], ["Ga", 0.1667, 0.3333, 0.3829], ["Ga", 0.3333, 0.6667, 0.3829], ["Ga", 0.3333, 0.1667, 0.3829], ["Ga", 0.5, 0.5, 0.3829], ["Ga", 0.6667, 0.8333, 0.3829], ["Ga", 0.5, 0.0, 0.3829], ["Ga", 0.6667, 0.3333, 0.3829], ["Ga", 0.8333, 0.6667, 0.3829], ["Ga", 0.8333, 0.1667, 0.3829], ["N", 0.1667, 0.6667, 0.3691], ["N", 0.3333, 1.0, 0.3691], ["N", 0.1667, 0.1667, 0.3691], ["N", 0.3333, 0.5, 0.3691], ["N", 0.5, 0.8333, 0.3691], ["N", 0.5, 0.3333, 0.3691], ["N", 0.6667, 0.6667, 0.3691], ["N", 0.8333, 1.0, 0.3691], ["N", 0.6667, 0.1667, 0.3691], ["N", 0.8333, 0.5, 0.3691], ["N", 0.0, 0.8333, 0.3691], ["N", 1.0, 0.3333, 0.3691], ["H", 0.3333, 1.0, 0.347], ["H", 0.1667, 0.1667, 0.347], ["H", 0.3333, 0.5, 0.347], ["H", 0.5, 0.8333, 0.347], ["H", 0.6667, 0.6667, 0.347], ["H", 0.6667, 0.1667, 0.347], ["H", 0.8333, 0.5, 0.347], ["H", 0.0, 0.8333, 0.347], ["H", 1.0, 0.3333, 0.347], ["Ga", 0.9994, 0.5042, 0.0014], ["Ga", 0.1721, 0.8371, 0.0008], ["Ga", 0.9978, 0.0022, 0.9988], ["Ga", 0.1628, 0.3347, 0.0001], ["Ga", 0.3315, 0.6686, 0.998], ["Ga", 0.3304, 0.1679, 0.0002], ["Ga", 0.4984, 0.5034, 0.0009], ["Ga", 0.665, 0.8356, 0.0006], ["Ga", 0.4999, 0.0047, 0.9993], ["Ga", 0.665, 0.3399, 0.0005], ["Ga", 0.8364, 0.6737, 0.0004], ["Ga", 0.8317, 0.1683, 0.001], ["N", 0.1683, 0.6684, 0.0147], ["N", 0.3344, 0.0029, 0.0147], ["N", 0.1622, 0.1688, 0.0133], ["N", 0.3302, 0.5013, 0.013], ["N", 0.4975, 0.8345, 0.0134], ["N", 0.4967, 0.3366, 0.0143], ["N", 0.6673, 0.6697, 0.0143], ["N", 0.832, 0.0013, 0.0143], ["N", 0.6669, 0.1725, 0.0134], ["N", 0.834, 0.5049, 0.0144], ["N", 0.0047, 0.8403, 0.0135], ["N", 0.9974, 0.336, 0.0141], ["Ga", 0.1676, 0.6671, 0.0564], ["Ga", 0.3337, 0.0002, 0.0564], ["Ga", 0.1658, 0.1666, 0.0559], ["Ga", 0.3328, 0.5005, 0.0559], ["Ga", 0.4992, 0.8332, 0.0558], ["Ga", 0.4994, 0.3336, 0.0563], ["Ga", 0.667, 0.6672, 0.0564], ["Ga", 0.8333, 0.9998, 0.0563], ["Ga", 0.6664, 0.1673, 0.056], ["Ga", 0.8335, 0.5007, 0.0564], ["Ga", 0.001, 0.8347, 0.056], ["Ga", 0.9996, 0.3337, 0.0564], ["N", 0.0, 0.5, 0.0702], ["N", 0.1667, 0.8333, 0.0702], ["N", 0.0, 0.0, 0.0702], ["N", 0.1667, 0.3333, 0.0702], ["N", 0.3333, 0.6667, 0.0702], ["N", 0.3333, 0.1667, 0.0702], ["N", 0.5, 0.5, 0.0702], ["N", 0.6667, 0.8333, 0.0702], ["N", 0.5, 0.0, 0.0702], ["N", 0.6667, 0.3333, 0.0702], ["N", 0.8333, 0.6667, 0.0702], ["N", 0.8333, 0.1667, 0.0702], ["Ga", 0.0, 0.5, 0.1126], ["Ga", 0.1667, 0.8333, 0.1126], ["Ga", 0.0, 0.0, 0.1126], ["Ga", 0.1667, 0.3333, 0.1126], ["Ga", 0.3333, 0.6667, 0.1126], ["Ga", 0.3333, 0.1667, 0.1126], ["Ga", 0.5, 0.5, 0.1126], ["Ga", 0.6667, 0.8333, 0.1126], ["Ga", 0.5, 0.0, 0.1126], ["Ga", 0.6667, 0.3333, 0.1126], ["Ga", 0.8333, 0.6667, 0.1126], ["Ga", 0.8333, 0.1667, 0.1126], ["N", 0.1667, 0.6667, 0.1265], ["N", 0.3333, 1.0, 0.1265], ["N", 0.1667, 0.1667, 0.1265], ["N", 0.3333, 0.5, 0.1265], ["N", 0.5, 0.8333, 0.1265], ["N", 0.5, 0.3333, 0.1265], ["N", 0.6667, 0.6667, 0.1265], ["N", 0.8333, 1.0, 0.1265], ["N", 0.6667, 0.1667, 0.1265], ["N", 0.8333, 0.5, 0.1265], ["N", 0.0, 0.8333, 0.1265], ["N", 1.0, 0.3333, 0.1265], ["Ga", 0.1667, 0.6667, 0.1689], ["Ga", 0.3333, 1.0, 0.1689], ["Ga", 0.1667, 0.1667, 0.1689], ["Ga", 0.3333, 0.5, 0.1689], ["Ga", 0.5, 0.8333, 0.1689], ["Ga", 0.5, 0.3333, 0.1689], ["Ga", 0.6667, 0.6667, 0.1689], ["Ga", 0.8333, 1.0, 0.1689], ["Ga", 0.6667, 0.1667, 0.1689], ["Ga", 0.8333, 0.5, 0.1689], ["Ga", 0.0, 0.8333, 0.1689], ["Ga", 1.0, 0.3333, 0.1689], ["N", 0.0, 0.5, 0.1827], ["N", 0.1667, 0.8333, 0.1827], ["N", 0.0, 0.0, 0.1827], ["N", 0.1667, 0.3333, 0.1827], ["N", 0.3333, 0.6667, 0.1827], ["N", 0.3333, 0.1667, 0.1827], ["N", 0.5, 0.5, 0.1827], ["N", 0.6667, 0.8333, 0.1827], ["N", 0.5, 0.0, 0.1827], ["N", 0.6667, 0.3333, 0.1827], ["N", 0.8333, 0.6667, 0.1827], ["N", 0.8333, 0.1667, 0.1827], ["Ga", 0.0, 0.5, 0.2252], ["Ga", 0.1667, 0.8333, 0.2252], ["Ga", 0.0, 0.0, 0.2252], ["Ga", 0.1667, 0.3333, 0.2252], ["Ga", 0.3333, 0.6667, 0.2252], ["Ga", 0.3333, 0.1667, 0.2252], ["Ga", 0.5, 0.5, 0.2252], ["Ga", 0.6667, 0.8333, 0.2252], ["Ga", 0.5, 0.0, 0.2252], ["Ga", 0.6667, 0.3333, 0.2252], ["Ga", 0.8333, 0.6667, 0.2252], ["Ga", 0.8333, 0.1667, 0.2252], ["N", 0.1667, 0.6667, 0.239], ["N", 0.3333, 1.0, 0.239], ["N", 0.1667, 0.1667, 0.239], ["N", 0.3333, 0.5, 0.239], ["N", 0.5, 0.8333, 0.239], ["N", 0.5, 0.3333, 0.239], ["N", 0.6667, 0.6667, 0.239], ["N", 0.8333, 1.0, 0.239], ["N", 0.6667, 0.1667, 0.239], ["N", 0.8333, 0.5, 0.239], ["N", 0.0, 0.8333, 0.239], ["N", 1.0, 0.3333, 0.239], ["H", 0.3333, 1.0, 0.2611], ["H", 0.1667, 0.1667, 0.2611], ["H", 0.3333, 0.5, 0.2611], ["H", 0.5, 0.8333, 0.2611], ["H", 0.6667, 0.6667, 0.2611], ["H", 0.6667, 0.1667, 0.2611], ["H", 0.8333, 0.5, 0.2611], ["H", 0.0, 0.8333, 0.2611], ["H", 1.0, 0.3333, 0.2611], ["O", 0.7056, 0.1934, 0.9173], ["O", 0.9565, 0.0911, 0.7009], ["Al", 0.0111, 0.6816, 0.947], ["O", 0.099, 0.9506, 0.7151], ["Ti", 0.6928, 0.3904, 0.7818], ["N", 0.8529, 0.6913, 0.9589], ["O", 0.4881, 0.5099, 0.8522], ["Al", 0.4005, 0.0947, 0.9403], ["O", 0.1784, 0.8111, 0.9607], ["O", 0.5222, 0.7005, 0.6827], ["Ti", 0.7885, 0.4204, 0.8435], ["O", 0.8364, 0.4608, 0.752], ["O", 0.6821, 0.6974, 0.9192], ["Ti", 0.1611, 0.0467, 0.8337], ["Ti", 0.8096, 0.7, 0.8887], ["Al", 0.3353, 0.3566, 0.6665], ["O", 0.3559, 0.9468, 0.7505], ["O", 0.9939, 0.007, 0.8514], ["O", 0.1229, 0.735, 0.7473], ["Al", 0.8559, 0.1963, 0.8252], ["O", 0.0188, 0.003, 0.6506], ["Al", 0.3852, 0.0575, 0.884], ["O", 0.9709, 0.4583, 0.8616], ["O", 0.3318, 0.472, 0.797], ["O", 0.4793, 0.9968, 0.866], ["O", 0.0942, 0.7501, 0.8548], ["O", 0.0002, 0.669, 0.9094], ["Ti", 0.9753, 0.1675, 0.7671], ["O", 0.0286, 0.3625, 0.6925], ["O", 0.8146, 0.5978, 0.8559], ["O", 0.8355, 0.1546, 0.9605], ["O", 0.3176, 0.1541, 0.9618], ["O", 0.0931, 0.4642, 0.9083], ["O", 0.9995, 0.4665, 0.6489], ["Al", 0.7688, 0.2866, 0.7368], ["O", 0.1585, 0.9194, 0.8062], ["O", 0.1707, 0.8454, 0.647], ["O", 0.8, 0.3157, 0.8132], ["O", 0.5982, 0.4826, 0.7641], ["O", 0.1247, 0.3342, 0.9595], ["Ti", 0.1689, 0.5047, 0.6691], ["O", 0.1368, 0.277, 0.7454], ["Al", 0.861, 0.9965, 0.668], ["Al", 0.8545, 0.3098, 0.6694], ["O", 0.5523, 0.644, 0.7361], ["O", 0.2629, 0.6723, 0.6955], ["O", 0.5173, 0.5416, 0.9605], ["Al", 0.9928, 0.1703, 0.9432], ["N", 0.6116, 0.6986, 0.803], ["Ti", 0.0853, 0.7405, 0.8158], ["N", 0.4944, 0.0066, 0.9583], ["Al", 0.8221, 0.8609, 0.938], ["O", 0.4714, 0.2026, 0.9092], ["Al", 0.9459, 0.6436, 0.7576], ["Al", 0.6763, 0.5886, 0.7322], ["O", 0.6545, 0.4439, 0.8182], ["Al", 0.3479, 0.8375, 0.9413], ["Ti", 0.3718, 0.5635, 0.8669], ["Ti", 0.5879, 0.8538, 0.8164], ["O", 0.199, 0.6765, 0.8024], ["O", 0.5014, 0.8447, 0.9162], ["Al", 0.6835, 0.7067, 0.671], ["O", 0.3498, 0.645, 0.7534], ["Al", 0.1487, 0.4963, 0.9441], ["O", 0.8493, 0.2004, 0.7513], ["Ti", 0.9228, 0.0408, 0.883], ["O", 0.8451, 0.1527, 0.6514], ["Al", 0.2133, 0.8942, 0.7271], ["Ti", 0.4832, 0.5772, 0.7755], ["Ti", 0.3129, 0.8272, 0.665], ["Ti", 0.6568, 0.609, 0.8343], ["Al", 0.443, 0.8404, 0.8791], ["N", 0.3242, 0.6584, 0.9552], ["O", 0.2969, 0.453, 0.6954], ["O", 0.3161, 0.9429, 0.9153], ["Ti", 0.3019, 0.7594, 0.7707], ["O", 0.7242, 0.8547, 0.6456], ["O", 0.2964, 0.9452, 0.6928], ["O", 0.2767, 0.6867, 0.8813], ["O", 0.8532, 0.7135, 0.7398], ["Ti", 0.6712, 0.0436, 0.9361], ["O", 0.6669, 0.5447, 0.6962], ["Al", 0.5064, 0.0413, 0.7706], ["O", 0.2722, 0.0815, 0.8633], ["O", 0.7314, 0.7585, 0.8621], ["O", 0.1997, 0.3692, 0.6467], ["N", 0.9196, 0.9863, 0.761], ["O", 0.7117, 0.489, 0.9084], ["O", 0.408, 0.5616, 0.905], ["O", 0.7409, 0.0194, 0.8189], ["O", 0.2824, 0.6574, 0.6435], ["O", 0.902, 0.1901, 0.8623], ["O", 0.7889, 0.9887, 0.9153], ["O", 0.195, 0.4083, 0.8545], ["Ti", 0.679, 0.5364, 0.9446], ["O", 0.7156, 0.3472, 0.6483], ["Al", 0.6666, 0.4659, 0.663], ["O", 0.797, 0.8459, 0.6945], ["Ti", 0.4063, 0.633, 0.711], ["N", 0.4808, 0.8879, 0.79], ["O", 0.0183, 0.5294, 0.9607], ["O", 0.016, 0.2572, 0.8057], ["O", 0.6654, 0.8397, 0.9601], ["O", 0.4872, 0.7542, 0.8518], ["Ti", 0.0872, 0.6253, 0.8814], ["Al", 0.1946, 0.3434, 0.8175], ["Al", 0.0395, 0.3435, 0.8792], ["O", 0.2352, 0.2053, 0.6892], ["O", 0.2265, 0.206, 0.8155], ["O", 0.4656, 0.9471, 0.647], ["O", 0.928, 0.8783, 0.9038], ["O", 0.9224, 0.6365, 0.7957], ["N", 0.5029, 0.455, 0.6493], ["N", 0.614, 0.222, 0.7636], ["Al", 0.6505, 0.3072, 0.9034], ["O", 0.7834, 0.6397, 0.6486], ["O", 0.9706, 0.0094, 0.9583], ["Ti", 0.4989, 0.6762, 0.9353], ["O", 0.6588, 0.3811, 0.9619], ["Ti", 0.1879, 0.0252, 0.6712], ["Ti", 0.1097, 0.2589, 0.7077], ["Ti", 0.9213, 0.9116, 0.7269], ["O", 0.6719, 0.295, 0.8666], ["O", 0.7585, 0.29, 0.7002], ["O", 0.0416, 0.1986, 0.9053], ["O", 0.3137, 0.1386, 0.6459]]}, "definitions": "The barrier for holes is the channel's valence edge less the insulator's, and that for electrons is the insulator's conduction edge less the channel's. By our own rule, the glass's valence edge passes over one filled level for every 20 anions, which in oxides usually puts it 0.2 to 0.7 eV under the highest, and with nitrogen can put it further. Its conduction edge passes over up to as many empty levels that are spread over fewer than ten atoms.", "run_times": ["r²SCAN and HSE06 on the channel's crystal (4 atoms): 11 s on 16 vCPUs (Intel Xeon).", "melt, quench and vibrations of the glass with PET-MAD, 6 runs (112 atoms): 2,227 to 2,305 s each on 4 vCPUs (AMD EPYC).", "r²SCAN relaxation of the glass in the DFT code, 6 runs (112 atoms): 220 to 938 s each on 16 vCPUs (AMD EPYC).", "levels of the glass in the DFT code, once with HSE06 and twice with dielectric-dependent PBE0, 6 runs (112 atoms): 280 to 652 s each on 16 vCPUs (AMD EPYC).", "melt and quench of the insulator on the channel with PET-MAD, 10 runs (294 atoms): 1,378 to 2,989 s each on 16 vCPUs (AMD EPYC).", "r²SCAN relaxation of the stack in the DFT code, 10 runs (384 atoms): 382 to 1,257 s each on 16 vCPUs (AMD EPYC, Intel Xeon)."]}